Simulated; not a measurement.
{"formula": "Bi2(SeO3)2(SeO4)", "space_group": "C2/c", "property": "orbital make-up of the electronic states", "method": {"name": "r²SCAN, with Löwdin's projections of the states", "program": "our DFT code", "known_error": "In our tests on 61 crystals, our DFT code and VASP agreed within 0.05 eV on a centre and 1 point on a share nine times in ten, but another choice of orbitals often changes a share by 10 to 60% of itself, and typically moves a centre by 0.1 eV, or by 0.3 for an early metal's d and 0.7 for a metal's p."}, "notes": ["Our DFT code projects the states on free atoms' orbitals, made orthogonal by Löwdin's method, and our own script averages over energy, so counts and shares are approximate.", "A shell's centre is the mean energy of the middle 80% of its filled states, over all its element's atoms, and its marks are the means around their 10% and 90% points. Its count includes its share of the bonds, so a formally empty shell has one too.", "What a shell has below the lowest energy that is counted, as in the 2s bands of N, O and F, is left out, so its count can be short.", "Energies are from the valence-band top, and states are counted down to −12 eV, or −17 for Bi 6s. A shell may have gaps between its marks, so its centre is a mean and needn't be a level. Weight in a distant band can pull a mark far out, and the centre too.", "The shares of the highest filled and the lowest empty state are means over any states that are degenerate with them. Those within 0.3 eV can differ, since a flatter band nearby can outweigh that state.", "The rest of the states lies in shells that aren't named, such as most elements' outer s, or in no orbital, as between the atoms.", "These states are calculated without spin–orbit coupling, which would split Bi 6p and Se 4p.", "The remaining notes are on the crystal's structure and ground state.", "With spin–orbit coupling a gap in r²SCAN is usually too narrow, so it needn't be nearer the real one than the gap without."], "caution": "The crystal's structure or ground state is in some doubt; see the notes after the results.", "values": {"filled_shells": {"Bi 6s": {"electrons_per_atom": 1.8, "centre_eV": -7.87, "lower_mark_eV": -11.2, "upper_mark_eV": -1.0}, "Bi 6p": {"electrons_per_atom": 1.3, "centre_eV": -3.85, "lower_mark_eV": -7.3, "upper_mark_eV": -1.2}, "Se 4p": {"electrons_per_atom": 1.8, "centre_eV": -4.89, "lower_mark_eV": -6.6, "upper_mark_eV": -1.6}, "O 2p": {"electrons_per_atom": 4.9, "centre_eV": -2.61, "lower_mark_eV": -6.6, "upper_mark_eV": -0.7}}, "shares_within_0.3_eV_of_the_valence_band_top_percent": {"O 2p": 77, "Se 4p": 9, "Bi 6s": 2, "Bi 6p": 2, "the rest": 10}, "shares_within_0.3_eV_of_the_conduction_band_bottom_percent": {"Bi 6p": 34, "O 2p": 25, "Se 4p": 15, "the rest": 26}, "shares_of_the_highest_filled_state_percent": {"O 2p": 76, "Se 4p": 10, "Bi 6s": 2, "Bi 6p": 1, "the rest": 12}, "shares_of_the_lowest_empty_state_percent": {"Bi 6p": 31, "O 2p": 24, "Se 4p": 18, "the rest": 26}}, "structure": {"cell": {"a": 16.002, "b": 7.569, "c": 8.092, "beta": 113.03}, "sites": [["Bi", "8f", 0.18, 0.1535, 0.1506], ["Se", "4e", 0, 0.8922, 0.25], ["Se", "8f", 0.1262, 0.4273, 0.4671], ["O", "8f", 0.0195, 0.227, 0.9318], ["O", "8f", 0.0927, 0.0133, 0.3052], ["O", "8f", 0.1297, 0.3748, 0.2653], ["O", "8f", 0.1913, 0.2715, 0.6112], ["O", "8f", 0.2052, 0.3993, 0.0183]], "relaxed_in": "r²SCAN", "starting_structure": "a measured one from the Crystallography Open Database"}, "ground_state": {"method": "r²SCAN", "program": "our DFT code", "energy_above_hull_meV_per_atom": 0, "magnetic_order": "none"}, "notes_on_the_results": {"notes": ["The remaining notes are on the crystal's structure and ground state.", "The ground state's band edges weren't searched for again with spin–orbit coupling, so its gap with that may be too wide.", "Without spin–orbit coupling, a wide gap in r²SCAN of an oxide of Bi is typically within about 10% of the measured edge of absorption."]}, "run_times": {"this_property": ["Our DFT code, r²SCAN single point with density of states (30 atoms, 4×4×4 k-mesh, 648-point k-mesh for the density of states): 1.9 min on 16 vCPUs (Intel Xeon)."]}}